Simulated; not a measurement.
{"formula": "LaCuZnSi2", "space_group": "I-4m2", "property": "electric field gradients and quadrupole couplings", "method": {"name": "r²SCAN", "program": "dft", "known_error": "In our tests on 74 crystals, 83 quadrupole couplings of various elements lay typically 10% from the measured ones, and within 25% four times in five, though small ones can be far off."}, "notes": ["The gradients are for atoms at rest. Vzz is the tensor's principal value of largest size. A coupling is the size of eQVzz/h, for the isotope's tabulated quadrupole moment Q (Stone, IAEA, INDC(NDS)-0833, 2021)."], "caution": "Some of these results are doubtful; see the notes after them.", "structure": {"cell": {"a": 4.207, "c": 9.998}, "sites": [["La", "2a", 0, 0, 0], ["Cu", "2c", 0, 0.5, 0.25], ["Zn", "2d", 0, 0.5, 0.75], ["Si", "4e", 0, 0, 0.3801]], "relaxed_in": "r²SCAN", "starting_structure": "a calculated one from the Alexandria database"}, "values": {"sites": {"La": {"Vzz_1e21_V_per_m2": 4.26, "asymmetry": 0.0, "isotope": "139La", "quadrupole_coupling_size_MHz": 21.2, "highest_NQR_line_MHz": 4.54}, "Cu": {"Vzz_1e21_V_per_m2": -1.96, "asymmetry": 0.0, "Vzz_axis": "along c", "isotope": "63Cu", "quadrupole_coupling_size_MHz": 10.4, "highest_NQR_line_MHz": 5.22}, "Zn": {"Vzz_1e21_V_per_m2": -2.83, "asymmetry": 0.0, "isotope": "67Zn", "quadrupole_coupling_size_MHz": 8.36, "highest_NQR_line_MHz": 2.51}, "Si": {"Vzz_1e21_V_per_m2": 2.58, "asymmetry": 0.43}}}, "ground_state": {"method": "r²SCAN", "program": "dft", "energy_above_hull_meV_per_atom": 0, "magnetic_order": "none"}, "notes_on_the_results": {"notes": ["By Löwdin's projections, Cu's d orbitals hold 9.71 electrons, and dxy + dx²−y² − (dxz + dyz)/2 − dz² is +0.02, with z along the axis of Vzz. These counts move charge from anions to cations, so they compare only between sites with like neighbours, and to about 0.03 electron. A positive imbalance makes Vzz more positive, but uneven p orbitals, which aren't counted, often outweigh it.", "At La, Zn and Si, a coarser mesh of k-points may change the gradient by up to a quarter, or by 0.04 × 10²¹ V/m² where it is small."]}, "run_times": {"this_property": ["r²SCAN single point with electric field gradients, 2 runs (5 atoms): 23 s (2,025 k-points) and 35 s (4,500 k-points) on 4 vCPUs (AMD EPYC).", "r²SCAN single point (5 atoms, 972 k-points): 17 s on 4 vCPUs (AMD EPYC).", "Together these used 5.0 vCPU-minutes."]}}